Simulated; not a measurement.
{"formula": "Ba8Mn8O23", "space_group": "Amm2", "property": "magnetic ground state among collinear orders", "method": {"name": "r²SCAN+U (U = 1.7 eV on Mn)", "program": "dft", "known_error": "On oxides and halides with a U in our tests, it told rightly whether a magnet has a net moment or is an antiferromagnet in 158 of 184, missed measured ordered moments by 0.3 μB on average, and gave an order to 10 of 11 that really have none. Its competing phases and elements may have used any of our builds. Put on one zero, their energies agreed within 0.13 meV per atom in nine of ten, but about one magnetic run in fifty ended in another state."}, "notes": ["The moments are spins alone, and a site's is that within a sphere whose radius is about 0.4 of its atom's shortest bond.", "A label such as Mn1 counts that element's sites, in the structure's order.", "In our tests on oxides, the gap in r²SCAN with a U missed measured ones by 0.5 eV on average, and was about as often too wide as too narrow."], "caution": "Some of these results are doubtful; see the notes after them.", "structure": {"cell": {"a": 18.991, "b": 5.679, "c": 9.926}, "sites": [["Ba", "2a", 0, 0, 0], ["Ba", "2b", 0.5, 0, 0.3266], ["Ba", "4c", 0.1242, 0, 0.6662], ["Ba", "4c", 0.246, 0, -0.0015], ["Ba", "4c", 0.3638, 0, 0.6576], ["Mn", "4c", 0.064, 0, 0.3332], ["Mn", "4c", 0.1925, 0, 0.3342], ["Mn", "4c", 0.3237, 0, 0.3291], ["Mn", "4c", 0.4289, 0, -0.0033], ["O", "2a", 0, 0, 0.4815], ["O", "4c", 0.1273, 0, 0.1858], ["O", "4c", 0.255, 0, 0.4811], ["O", "4c", 0.3739, 0, 0.1692], ["O", "4d", 0, 0.2239, 0.2591], ["O", "4e", 0.5, 0.2177, 0.0497], ["O", "8f", 0.1272, 0.2238, 0.4075], ["O", "8f", 0.255, 0.2211, 0.2598], ["O", "8f", 0.3782, 0.249, 0.905]], "relaxed_in": "r²SCAN+U (U = 1.7 eV on Mn)", "starting_structure": "a calculated one from the Materials Project"}, "values": {"magnetic_order": "antiferromagnetic", "kind_of_order_is_decided_in_this_method": true, "net_moment_μB_per_formula_unit": 0.0, "site_moments_μB": {"Mn1": [2.53, -2.53], "Mn2": [2.52, -2.52], "Mn3": [2.59, -2.59], "Mn4": [3.15, -3.15], "O4": [0.08, -0.08], "O8": [0.03, -0.03]}, "list_of_orders": [{"order": "the ground state's order (spins opposed in all of the Mn1–Mn1 pairs at 2.46 Å, all of the Mn1–Mn2 pairs at 2.47 Å, all of the Mn2–Mn3 pairs at 2.51 Å, all of the Mn4–Mn4 pairs at 2.75 Å and 2/3 of the Mn3–Mn4 pairs at 3.85 Å)", "energy_meV_per_magnetic_atom": -64}, {"order": "spins opposed in all of the Mn1–Mn1 pairs at 2.46 Å, all of the Mn1–Mn2 pairs at 2.47 Å, all of the Mn2–Mn3 pairs at 2.51 Å, all of the Mn4–Mn4 pairs at 2.75 Å and 1/3 of the Mn3–Mn4 pairs at 3.85 Å", "energy_meV_per_magnetic_atom": -57}, {"order": "spins opposed in all of the Mn1–Mn1 pairs at 2.46 Å, all of the Mn1–Mn2 pairs at 2.47 Å, none of the Mn2–Mn3 pairs at 2.51 Å, all of the Mn4–Mn4 pairs at 2.75 Å and 2/3 of the Mn3–Mn4 pairs at 3.85 Å", "energy_meV_per_magnetic_atom": -57}, {"order": "spins opposed in all of the Mn1–Mn1 pairs at 2.46 Å, all of the Mn1–Mn2 pairs at 2.47 Å, all of the Mn2–Mn3 pairs at 2.51 Å, all of the Mn4–Mn4 pairs at 2.75 Å and all of the Mn3–Mn4 pairs at 3.85 Å", "energy_meV_per_magnetic_atom": -46}, {"order": "parallel spins", "energy_meV_per_magnetic_atom": 0}]}, "ground_state": {"method": "r²SCAN+U", "program": "dft", "energy_above_hull_meV_per_atom": 0}, "notes_on_the_results": {"notes": ["By their coarse meshes of k-points, the list's energies can be several meV off.", "Spins are opposed in all of the Mn1–Mn1 pairs at 2.43 Å and in all of the Mn1–Mn2 pairs at 2.44 Å. The pairs that O bridges at over 140° are Mn–O–Mn at 3.85 Å (175 to 180°), 2/3 opposed.", "This is the lowest state found from 51 collinear starts. The list's distances and energies, per Mn, are from rougher runs with fewer k-points, on the structure relaxed from parallel spins. With the two compared states relaxed and with the full k-points, this state lies 70 meV per Mn below parallel spins. The list leaves out further states, from −54 up.", "The electrons with a U may settle in several states, and this is the lowest that a search found in this cell."]}}